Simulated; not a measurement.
{"formula": "BaBi4Cu3O12", "space_group": "Im-3", "property": "Bader charges", "method": {"name": "r²SCAN+U (U = 3 eV on Cu), with Bader's analysis of the density", "program": "our DFT code", "known_error": "In our tests on over 100 crystals, our DFT code's and VASP's mean charges of an element differed by 0.01 e in the median, and by about 0.3 e at most, in perchlorates, where our DFT code's match a calculation with all the electrons."}, "notes": ["A Bader charge is not an oxidation state: in a salt it's usually smaller, and in an alloy it also counts how the atoms share the space.", "Our own script averages the atoms' charges, and gives any maximum of the density on a bond between two like atoms of a non-metal or metalloid to those atoms.", "Electrons between the atoms, as in an electride, count as an atom's unless the density has a maximum there.", "The values leave out spin–orbit coupling.", "The remaining notes are on the crystal's structure and ground state.", "r²SCAN+U can choose the wrong magnetic order, or give one to a crystal that really has none."], "caution": "The crystal's structure or ground state is in some doubt; see the notes after the results.", "values": {"mean_charges_e": {"Ba": 1.56, "Bi": 2.21, "Cu": 1.17, "O": -1.16}, "mean_basin_volumes_Å3": {"Ba": 21.1, "Bi": 15.0, "Cu": 11.2, "O": 13.0}}, "structure": {"cell": {"a": 8.152}, "sites": [["Ba", "2a", 0, 0, 0], ["Bi", "8c", 0.25, 0.25, 0.25], ["Cu", "6b", 0, 0.5, 0.5], ["O", "24g", 0, 0.1621, 0.32]], "relaxed_in": "r²SCAN+U (U = 3 eV on Cu)", "starting_structure": "a calculated one from the Alexandria database"}, "ground_state": {"method": "r²SCAN+U", "program": "our DFT code", "energy_above_hull_meV_per_atom": 68, "magnetic_order": "antiferromagnetic"}, "notes_on_the_results": {"notes": ["The remaining notes are on the crystal's structure and ground state.", "The crystal comes out as a metal with its U, which suits insulators: a U favours moments, and an order of charges or orbitals that would open a gap can be missed."]}, "run_times": {"this_property": ["Our DFT code, r²SCAN+U single point with Bader charges (40 atoms, 6×6×6 k-mesh, spin-polarised): 73 s on 16 vCPUs (AMD EPYC)."]}}